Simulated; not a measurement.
{"formula": "Sc5Au6Al", "space_group": "Immm", "property": "electric field gradients and quadrupole couplings", "method": {"name": "r²SCAN", "program": "dft", "known_error": "These runs use's own PAW data, which differ from the ground state's."}, "notes": ["The gradients are for atoms at rest. Vzz is the tensor's principal value of largest size. A coupling is the size of eQVzz/h, for the isotope's tabulated quadrupole moment Q (Stone, IAEA, INDC(NDS)-0833, 2021). A site's number counts its element's sites in the structure's order.", "Spin–orbit coupling is left out, which can move the gradients at and beside Au. In our tests it moved some heavy elements' by next to nothing, and Bi's in Bi₂Se₃ by over half."], "caution": "Some of these results are doubtful; see the notes after them.", "structure": {"cell": {"a": 4.677, "b": 6.829, "c": 14.071}, "sites": [["Sc", "2a", 0, 0, 0], ["Sc", "4i", 0, 0, 0.3273], ["Sc", "4j", 0.5, 0, 0.1681], ["Au", "4h", 0, 0.2437, 0.5], ["Au", "8l", 0, 0.2698, 0.1547], ["Al", "2d", 0.5, 0, 0.5]], "relaxed_in": "r²SCAN", "starting_structure": "a calculated one from the Alexandria database"}, "values": {"sites": {"Sc1": {"Vzz_1e21_V_per_m2": -0.31, "asymmetry": 0.7, "isotope": "45Sc", "quadrupole_coupling_size_MHz": 1.63, "highest_NQR_line_MHz": 0.33}, "Sc2": {"Vzz_1e21_V_per_m2": 1.49, "asymmetry": 0.43, "isotope": "45Sc", "quadrupole_coupling_size_MHz": 7.93, "highest_NQR_line_MHz": 1.67}, "Sc3": {"Vzz_1e21_V_per_m2": 1.28, "asymmetry": 0.02, "isotope": "45Sc", "quadrupole_coupling_size_MHz": 6.79, "highest_NQR_line_MHz": 1.45}, "Au1": {"Vzz_1e21_V_per_m2": -10.1, "asymmetry": 0.62, "Vzz_axis": "along c", "isotope": "197Au", "quadrupole_coupling_size_MHz": 133, "highest_NQR_line_MHz": 70.7}, "Au2": {"Vzz_1e21_V_per_m2": -7.21, "asymmetry": 0.31, "Vzz_axis": "at 38° to its shortest bond (to Al)", "isotope": "197Au", "quadrupole_coupling_size_MHz": 95.4, "highest_NQR_line_MHz": 48.4}, "Al": {"Vzz_1e21_V_per_m2": -1.09, "asymmetry": 0.25, "isotope": "27Al", "quadrupole_coupling_size_MHz": 3.86, "highest_NQR_line_MHz": 1.14}}}, "ground_state": {"method": "r²SCAN", "program": "dft", "energy_above_hull_meV_per_atom": 49, "magnetic_order": "none"}, "notes_on_the_results": {"notes": ["At Au1, a coarser mesh of k-points changes the gradient by 6%.", "At Au2, a coarser mesh of k-points changes the gradient by 9%.", "By Löwdin's projections in the DFT code, Au1's d orbitals hold 9.59 electrons, and dxy + dx²−y² − (dxz + dyz)/2 − dz² is +0.01, with z along the axis of Vzz; Au2's d orbitals hold 9.59 electrons, and dxy + dx²−y² − (dxz + dyz)/2 − dz² is +0.01, with z along the axis of Vzz. These counts move charge from anions to cations, so they compare only between sites with like neighbours, and to about 0.03 electron. A positive imbalance makes Vzz more positive, but uneven p orbitals, which aren't counted, often outweigh it.", "The gradient at Au1 and Au2 is less sure than the known error says. Those of linear gold(I) were 11 to 38% too small, and those of square-planar gold(III) up to 1.9 mm/s off, most of all where the measured one is near zero.", "At Sc1, Sc2, Sc3 and Al, a coarser mesh of k-points may change the gradient by up to a quarter, or by 0.04 × 10²¹ V/m² where it is small."]}, "run_times": {"this_property": ["r²SCAN single point with electric field gradients (12 atoms, 960 k-points): 2.9 min on 4 vCPUs (Intel Xeon).", "r²SCAN single point with electric field gradients on a coarser k-mesh as a check (12 atoms, 432 k-points): 35 s on 4 vCPUs (Intel Xeon).", "r²SCAN single point (12 atoms, 432 k-points): 22 s on 16 vCPUs (Intel Xeon).", "Together these used 20 vCPU-minutes."]}}